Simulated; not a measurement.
{"formula": "C18H16BNO4", "space_group": "Cc", "property": "relaxed structure and formation energy", "method": {"name": "r²SCAN+rVV10", "program": "dft", "known_error": "On molecular and organic crystals with hydrogen in our tests, none with a Hubbard U, it put 14 formation energies 0.1 eV per atom below their measured enthalpies, and made volumes 5% too small, on average. Its competing phases and elements may have used any of our builds. Put on one zero, their energies agreed within 0.13 meV per atom in nine of ten, but about one magnetic run in fifty ended in another state."}, "notes": ["The hull is built from a list of measured and predicted phases of these elements, in the same method. Most of those were relaxed by a learned potential and then loosely by DFT, which in a few left the potential's cell as it was.", "The formation energy leaves out zero-point energy, which matters with so much hydrogen, and in our tests those of compounds rich in N–H bonds lay 0.06 to 0.19 eV per atom below their measured enthalpies.", "The cohesive energy is relative to free atoms, and not to free molecules.", "An organic compound can lie far above the hull and still keep, since its bonds change only over high barriers.", "The groups are judged by their atoms' distances, and leave out bonds to metals.", "A label such as C1 counts that element's sites, in the structure's order.", "The formation energy is relative to graphite, H₂ molecules, α-rhombohedral B, O₂ molecules and N₂ molecules.", "Our list of phases has no other structure of this formula, so none was compared.", "In a crystal of molecules, the gap in r²SCAN+rVV10 was typically 35 to 45% narrower than by G₀W₀ in our tests."], "values": {"formation_energy_eV_per_atom": -0.284, "energy_above_hull_meV_per_atom": 188, "cohesive_energy_eV_per_atom": 5.25, "band_gap_eV": 2.31, "gap_is_direct": false, "least_direct_gap_eV": 2.32, "density_g_per_cm3": 1.44, "volume_Å3_per_atom": 9.28, "magnetic_order": "none", "covalent_groups_of_non_metals_per_formula_unit": {"C12H8BO4": 1, "C6H8N": 1}, "dimensions_of_bonding": 0, "is_polar": true, "nearest_neighbours_Å": {"H–N": 1.04, "C–H": 1.08, "C–N": 1.34, "C–O": 1.35, "B–O": 1.46}, "neighbours": {"C1, C2, C4, C5, C7, C8, C11, C13, C14, C16 and C17": "1 H at 1.08 to 1.09 Å and 2 C at 1.37 to 1.40 Å (C–C–C 117 to 121°)", "C3, C9, C10 and C18": "1 O at 1.35 to 1.36 Å and 2 C at 1.38 to 1.40 Å", "C6": "1 H at 1.08 Å, 1 N at 1.34 Å and 1 C at 1.37 Å (N–C–C 120°)", "C12": "1 N at 1.35 Å and 2 C at 1.39 and 1.48 Å", "C15": "3 H at 1.09 Å and 1 C at 1.48 Å", "H1, H2, H3, H4, H5, H7, H8, H9, H10, H11, H12, H13, H14, H15 and H16": "1 C at 1.08 to 1.09 Å", "H6": "1 N at 1.04 Å, facing 1 O at 1.77 Å (N–H···O 161°)", "B": "4 O at 1.46 to 1.51 Å", "O1, O2, O3 and O4": "1 C at 1.35 to 1.36 Å and 1 B at 1.46 to 1.51 Å (C–O–B 106 to 107°)", "N": "1 H at 1.04 Å and 2 C at 1.34 and 1.35 Å (C–N–C 124°)"}, "lowest_mixture_of_other_formulas": [{"formula": "C", "share_of_atoms": 0.4}, {"formula": "CH4", "space_group": "I-43m", "share_of_atoms": 0.25, "formation_energy_eV_per_atom": -0.258, "structure_is_from": "the Materials Project"}, {"formula": "(NH4)2B4O5(OH)4·2H2O", "space_group": "P2_1", "share_of_atoms": 0.206, "formation_energy_eV_per_atom": -1.398}, {"formula": "NH3·H2O", "space_group": "Pbca", "share_of_atoms": 0.087, "formation_energy_eV_per_atom": -0.675}, {"formula": "H2O", "space_group": "R-3", "share_of_atoms": 0.056, "formation_energy_eV_per_atom": -1.067, "structure_is_from": "the Materials Project"}], "energy_above_that_mixture_meV_per_atom": 188}, "structure": {"cell": {"a": 7.165, "b": 17.036, "c": 12.165, "beta": 90.68}, "sites": [["C", "4a", 0, 0.009, 0], ["C", "4a", 0.0455, 0.0385, 0.4099], ["C", "4a", 0.1343, 0.2695, 0.8108], ["C", "4a", 0.1556, 0.3749, 0.35], ["C", "4a", 0.137, 0.0377, 0.0711], ["C", "4a", 0.1641, 0.2944, 0.3537], ["C", "4a", 0.1638, 0.1897, 0.8005], ["C", "4a", 0.1989, 0.4127, 0.2519], ["C", "4a", 0.1925, 0.3226, 0.7301], ["C", "4a", 0.2319, 0.0556, 0.3954], ["C", "4a", 0.2462, 0.3689, 0.1604], ["C", "4a", 0.2518, 0.2877, 0.1669], ["C", "4a", 0.2521, 0.1636, 0.7051], ["C", "4a", 0.2836, 0.2973, 0.6372], ["C", "4a", 0.2977, 0.2355, 0.0737], ["C", "4a", 0.3111, 0.2162, 0.6253], ["C", "4a", 0.3264, 0.0207, 0.055], ["C", "4a", 0.3705, 0.0264, 0.4667], ["H", "4a", 0.1156, 0.4078, 0.4219], ["H", "4a", 0.098, 0.0726, 0.1416], ["H", "4a", 0.1389, 0.2599, 0.4267], ["H", "4a", 0.1159, 0.1485, 0.8621], ["H", "4a", 0.1949, 0.4762, 0.2473], ["H", "4a", 0.2258, 0.1937, 0.2725], ["H", "4a", 0.1716, 0.2059, 0.0439], ["H", "4a", 0.2787, 0.3967, 0.0831], ["H", "4a", 0.2736, 0.1013, 0.6931], ["H", "4a", 0.3533, 0.2697, 0.0062], ["H", "4a", 0.3283, 0.3386, 0.5748], ["H", "4a", 0.3811, 0.1947, 0.5528], ["H", "4a", 0.3543, 0.478, 0.5147], ["H", "4a", 0.433, 0.0418, 0.1118], ["H", "4a", 0.3978, 0.1904, 0.0986], ["H", "4a", 0.4382, 0.4387, 0.8549], ["B", "4a", 0.5133, 0.1109, 0.3508], ["O", "4a", 0.042, 0.4481, 0.9365], ["O", "4a", 0.0426, 0.3077, 0.8911], ["O", "4a", 0.1373, 0.3966, 0.7558], ["O", "4a", 0.3106, 0.1014, 0.317], ["N", "4a", 0.2105, 0.2538, 0.2636]], "relaxed_in": "r²SCAN+rVV10", "before_relaxation": {"source": "a measured one from the Crystallography Open Database", "space_group": "Cc", "cell": {"a": 7.52, "b": 17.061, "c": 12.292, "beta": 92.19}, "sites": [["C", "4a", 0, 0.0058, 0], ["C", "4a", 0.0461, 0.0416, 0.4125], ["C", "4a", 0.1206, 0.2702, 0.8211], ["C", "4a", 0.1252, 0.3725, 0.3697], ["C", "4a", 0.1271, 0.0336, 0.0742], ["C", "4a", 0.1432, 0.2943, 0.3703], ["C", "4a", 0.1562, 0.1914, 0.8069], ["C", "4a", 0.1694, 0.4121, 0.2767], ["C", "4a", 0.1766, 0.3262, 0.7477], ["C", "4a", 0.2242, 0.0589, 0.4044], ["C", "4a", 0.2253, 0.3744, 0.1865], ["C", "4a", 0.2422, 0.2927, 0.1888], ["C", "4a", 0.2491, 0.1705, 0.7147], ["C", "4a", 0.2721, 0.306, 0.6583], ["C", "4a", 0.3021, 0.246, 0.0997], ["C", "4a", 0.306, 0.2258, 0.6435], ["C", "4a", 0.309, 0.0165, 0.0646], ["C", "4a", 0.353, 0.0304, 0.4791], ["H", "4a", 0.0836, 0.3997, 0.4312], ["H", "4a", 0.091, 0.065, 0.1332], ["H", "4a", 0.1156, 0.265, 0.4331], ["H", "4a", 0.1193, 0.1532, 0.8575], ["H", "4a", 0.1605, 0.4676, 0.2755], ["H", "4a", 0.2036, 0.202, 0.2819], ["H", "4a", 0.2323, 0.1976, 0.0946], ["H", "4a", 0.2524, 0.4031, 0.123], ["H", "4a", 0.273, 0.1168, 0.7014], ["H", "4a", 0.2866, 0.2756, 0.0316], ["H", "4a", 0.313, 0.3445, 0.6092], ["H", "4a", 0.3702, 0.2096, 0.5823], ["H", "4a", 0.3786, 0.4809, 0.5085], ["H", "4a", 0.3968, 0.0364, 0.1149], ["H", "4a", 0.4282, 0.2331, 0.1122], ["H", "4a", 0.4591, 0.4391, 0.8612], ["B", "4a", 0.4962, 0.1132, 0.3659], ["O", "4a", 0.0194, 0.4432, 0.955], ["O", "4a", 0.0266, 0.304, 0.9012], ["O", "4a", 0.1166, 0.3989, 0.776], ["O", "4a", 0.3027, 0.1047, 0.3277], ["N", "4a", 0.2017, 0.257, 0.2798]]}}, "measured": ["Measured at 160 K: a = 7.520 Å, b = 17.061 Å, c = 12.292 Å and β = 92.19° (Clegg et al., Acta Crystallographica C, 1998; COD 2007930). The relaxed volume is 5.8% smaller. In the measured cell, the relaxed fractional coordinates put every atom but H within 0.26 Å of its measured place, and every H within 0.80 Å. A measured place of H is often rough, above all where it was found with X-rays, which hardly see H and put it too near the atom that it is bonded to. One C atom's nearest N in the measured crystal lies at 1.32 Å, and in the relaxed one those two lie 1.35 Å apart. Either the calculation or the measurement may be at fault, since published coordinates are often much less sure than the cell."], "notes_on_the_results": {"notes": ["DFT reaches this structure both by itself and after a learned potential has taken the relaxation's first steps. No distortion of lower symmetry was looked for, except any that an order of spins or orbitals brings, so the crystal may be unstable against one.", "Its volume ends 6% smaller than in the measured structure from which it began. The calculation leaves out thermal and zero-point expansion.", "The strongest bonds, judged by their lengths, form separate C₁₂H₈BO₄ and C₆H₈N groups, and the shortest contact between those is H–O at 1.77 Å. Between atoms other than H it is O–N at 2.77 Å.", "No moments survive from a start with parallel spins.", "The band gap is indirect, from Γ to a point near k = (0.34, 1, −0.08). The least direct gap lies at Γ. Here k is in the reciprocal axes of the conventional cell."]}, "run_times": {"relaxation_and_ground_state": ["The learned potential PET-MAD, first guess at the structure, which DFT may not use (80 atoms): 46 s on 4 vCPUs (Intel Xeon).", "r²SCAN+rVV10 single point, 2 runs (80 atoms, 12 k-points, spin-polarised): 24 to 33 s each on 16 vCPUs.", "r²SCAN+rVV10 relaxation, 4 runs (80 atoms): from 23 s (16 k-points, 2 steps) to 43 s (12 k-points, 13 steps) on 16 vCPUs, summing to 2.2 min.", "r²SCAN+rVV10 single point with band energies, 2 runs (80 atoms, 16 k-points): 37 s (bands at 53 k-points) and 41 s (bands at 32 k-points) on 16 vCPUs.", "Together these used 75 vCPU-minutes."]}}